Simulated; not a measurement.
{"formula": "La5GaSe8", "space_group": "I-4", "property": "refractive index and optical absorption", "method": {"name": "r²SCAN+rVV10 by independent particles, moved to HSE06's gap, without excitons, local fields, phonons or spin–orbit coupling", "program": "dft", "known_error": "In our tests on 54 crystals with direct gaps over 1.2 eV, it missed the refractive index measured below the gap by 3% on average, while Abbe numbers were about a quarter too high, and absorption near the edge was often only half the measured."}, "notes": ["r²SCAN+rVV10 misplaces the f levels of La, so the transitions from or to them are unreliable.", "The onsets share the error of HSE06's gap. In our tests on 150 semiconductors to which it gave 1 to 4 eV, HSE06 missed the measured gap by 0.3 eV on average, and was up to about 1 eV too narrow in ionic ones.", "Coordinates of k are in the reciprocal axes of the conventional cell.", "The remaining notes are on the crystal's structure and ground state.", "The gap in r²SCAN+rVV10 is typically 20 to 30% too narrow, by our tests."], "structure": {"cell": {"a": 9.078, "c": 9.039}, "sites": [["La", "2a", 0, 0, 0], ["La", "8g", 0.1309, 0.2482, 0.6206], ["Ga", "2c", 0, 0.5, 0.25], ["Se", "8g", 0.0747, 0.1718, 0.2983], ["Se", "8g", 0.0754, 0.321, 0.9409]], "relaxed_in": "r²SCAN+rVV10", "starting_structure": "a calculated one from the Alexandria database"}, "values": {"refractive_index_at_long_wavelengths": 2.93, "electronic_permittivity": 8.59, "refractive_index_at_589_nm": 3.33, "refractive_index_at_589_nm_by_polarisation": {"across c": 3.36, "along c": 3.26}, "birefringence_at_long_wavelengths": 0.039, "birefringence_at_589_nm": 0.098, "abbe_number": null, "onset_of_direct_absorption_at_1_per_μm_eV": 2.35, "onset_above_band_gap_eV": 0.67, "onset_of_direct_absorption_at_10_per_μm_eV": 2.84, "direct_absorption_at_589_nm_per_μm": 0, "efficiency_of_an_ideal_solar_cell_0.5_μm_thick_by_direct_absorption_percent": 11.4}, "ground_state": {"method": "r²SCAN+rVV10", "program": "dft", "energy_above_hull_meV_per_atom": 37, "magnetic_order": "none"}, "notes_on_the_results": {"notes": ["Every transition is moved up by 0.40 eV, which makes the least direct gap 2.14 eV, as in HSE06. The band gap in HSE06 is 1.67 eV, and without phonons nothing is absorbed between the two.", "The transition across r²SCAN+rVV10's least direct gap, at the zone-boundary point k = (0.5, 0.5, 0), is weak: its Kane energy 2|p|²/m is 0.03 eV, as a mean over polarisations (0.00 across c and 0.10 along c). The first transition at that point whose mean Kane energy is 1 eV or more lies 1.68 eV higher.", "The polarisations' onsets lie close together: their spread, from where one reaches 1 per μm to where all do, is 0.02 eV.", "Up to 9 eV, the mean ε₂, smoothed, has a peak of 14 at 4.4 eV.", "The mean index rises by 0.2990 from 656 to 486 nm, for an Abbe number of 7.8, which doesn't count, since the crystal absorbs at or near those wavelengths.", "Sunlight (AM1.5G) offers 23.4 mA/cm² above the band gap of 1.67 eV, of which a film 500 nm thick on a mirror, with no reflection at its front, absorbs 9.2 by direct transitions. With only the radiative loss of a perfect absorber with that gap, a film's efficiency would be 11.4%. With so indirect a gap a real film also absorbs with a phonon's help, as silicon does, and could be far more efficient."]}, "run_times": {"this_property": ["HSE06 single point with band energies (14 atoms, 45 k-points, bands at 3 k-points): 79 s on 16 vCPUs (AMD EPYC).", "r²SCAN+rVV10 single point with independent-particle optics, 2 runs (14 atoms, 45 k-points): 60 s (1 k-point for the optics, 86 empty bands) and 9.8 min (128 empty bands) on 4 vCPUs (AMD EPYC).", "Together these used 64 vCPU-minutes."]}}